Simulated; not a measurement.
{"formula": "LiCrBr4", "space_group": "P2/m", "property": "one free layer's structure and bands, and the energy to peel it off the crystal", "method": {"name": "r²SCAN+U+rVV10 (U = 1 eV on Cr), with HSE06 for the gap that is marked so", "program": "dft", "known_error": "Layers with moments or a Hubbard U are all but untested against measurement, and in our tests of r²SCAN+rVV10 on others its exfoliation energies lay within the wide scatter of measurements for three crystals and 35% under the one measurement for a fourth, the gaps of 11 monolayers were on average a fifth narrower than tunnelling spectra give on a substrate (which itself narrows them), and the ionisation energies of three dichalcogenides were within 0.15 eV of the usual values on a substrate, so that with the narrow gaps their affinities came out 0.4 to 0.6 eV too large, while wide-gap BN's ionisation energy was 1.5 eV too small. Those tests were all without HSE06."}, "notes": ["The gap is called direct or indirect in the zone of the layer's magnetic cell.", "X lies along the layer's a, and Y along its b.", "Here k is in the reciprocal vectors of the layer's cell.", "The layer's gap and levels depend on the Hubbard U, and on the program: in our tests on three such layers, two programs' gaps differed by 0.03 to 0.5 eV.", "The layer's values leave out spin–orbit coupling.", "The free layer keeps the order of spins that it has within the crystal, and no other was tried.", "The shortest contact between the crystal's layers is Br–Br.", "The layer was relaxed with about 14 Å of vacuum between its images, keeping its symmetry, and wasn't tested for distortions or unstable vibrations. Its cell is converged to about 0.3% by its stress, with any steps made between relaxations in fixed cells.", "The space group and the ground state are the bulk crystal's, as are the sizes of the errors in the later notes, though their warnings about the method hold for the layer too.", "The remaining notes are on the crystal's structure and ground state.", "In our tests on five chlorides and bromides, the gap in r²SCAN with a U was up to 1.5 eV too narrow.", "r²SCAN+U+rVV10 can choose the wrong magnetic order, or give one to a crystal that really has none."], "caution": "Some of these results are doubtful; see the notes after them.", "structure": {"free_layer": {"layer_group_in_its_standard_setting": "p2/m11", "cell": {"a": 3.7, "b": 13.086, "gamma": 90.0}, "columns": ["element", "x", "y", "height_Å", "moment_within_its_sphere_μB"], "atoms": [["Li", 0.0, 0.0, 0.0, 0.0], ["Li", 0.0, 0.5, 0.0, 0.0], ["Cr", 0.5, 0.25, 0.0, 2.9], ["Cr", 0.5, 0.75, 0.0, -2.9], ["Br", 0.0, 0.1752, -1.454, -0.06], ["Br", 0.0, 0.6753, -1.454, 0.06], ["Br", 0.5, 0.4061, -1.426, -0.02], ["Br", 0.5, 0.9061, -1.426, 0.02], ["Br", 0.5, 0.0939, 1.426, -0.02], ["Br", 0.5, 0.5939, 1.426, 0.02], ["Br", 0.0, 0.3248, 1.454, -0.06], ["Br", 0.0, 0.8247, 1.454, 0.06]], "relaxed_in": "r²SCAN+U+rVV10 (U = 1 eV on Cr)"}, "bulk_crystal": {"cell": {"a": 6.07, "b": 3.701, "c": 6.519, "beta": 89.93}, "sites": [["Li", "1a", 0, 0, 0], ["Cr", "1f", 0, 0.5, 0.5], ["Br", "2m", 0.2369, 0, 0.3475], ["Br", "2n", 0.2382, 0.5, 0.8127]], "relaxed_in": "r²SCAN+U+rVV10 (U = 1 eV on Cr)", "starting_structure": "a calculated one from the Alexandria database"}}, "values": {"exfoliation_energy_meV_per_Å2": 14.1, "exfoliation_energy_meV_per_atom": 57, "layer_band_gap_eV": 1.42, "layer_gap_is_direct": false, "layer_least_direct_gap_eV": 1.82, "layer_valence_top_at": "Y", "layer_conduction_bottom_at": "a point near k = (0.24, 0.5)", "layer_band_gap_hse06_eV": 2.4, "layer_ionisation_energy_eV": 6.85, "layer_electron_affinity_eV": 5.43, "layer_magnetic_order": "antiferromagnetic", "layer_thickness_between_outermost_nuclei_Å": 2.91, "layer_strain_when_freed_percent": {"least": 0.0, "greatest": 0.4}, "layer_spacing_in_the_crystal_Å": 6.07, "shortest_contact_between_layers_Å": 3.76}, "ground_state": {"method": "r²SCAN+U+rVV10", "program": "dft", "energy_above_hull_meV_per_atom": 23, "magnetic_order": "antiferromagnetic"}, "notes_on_the_results": {"notes": ["Where the edges lie is less sure than the gap, since other valleys may come close.", "In HSE06, by the DFT code, at the same positions and without spin–orbit coupling, the layer's gap is 2.40 eV. The crystal's gap in HSE06 is 2.47 eV.", "The cell given is the layer's magnetic one, with 2 times the area of its chemical cell."]}, "run_times": {"this_property": ["r²SCAN+U+rVV10 single point, 9 runs (12 atoms, 60 k-points, spin-polarised): 8 to 23 s each on 16 vCPUs, summing to 94 s.", "r²SCAN+U+rVV10 single point, 2 runs (12 atoms, 12 k-points, spin-polarised, cell with vacuum): 32 to 34 s each on 4 vCPUs (AMD EPYC).", "r²SCAN+U+rVV10 relaxation in a fixed cell, 4 runs (12 atoms, 12 k-points, spin-polarised, cell with vacuum, 4 steps): 13 to 15 s each on 16 vCPUs (AMD EPYC), summing to 55 s.", "r²SCAN+U+rVV10 single point with band energies, 2 runs (12 atoms, 12 k-points, spin-polarised, cell with vacuum): 27 s (bands at 38 k-points) and 41 s (bands at 72 k-points) on 16 vCPUs.", "HSE06 single point with band energies (12 atoms, 10 k-points, bands at 5 k-points, spin-polarised, cell with vacuum): 27 s on 32 vCPUs (AMD EPYC).", "HSE06 single point with band energies (12 atoms, 24 k-points, bands at 2 k-points, spin-polarised): 17 s on 16 vCPUs (AMD EPYC).", "Together these used 81 vCPU-minutes."]}}